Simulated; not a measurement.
{"formula": "MgInPuCl6", "space_group": "P-31c", "property": "Bader charges", "method": {"name": "r²SCAN+U (U = 1 eV on Pu), with Bader's analysis of the density", "program": "our DFT code", "known_error": "In our tests on over 100 crystals, our DFT code's and VASP's mean charges of an element differed by 0.01 e in the median, and by about 0.3 e at most, in perchlorates, where our DFT code's match a calculation with all the electrons."}, "notes": ["A Bader charge is not an oxidation state: in a salt it's usually smaller, and in an alloy it also counts how the atoms share the space.", "Our own script averages the atoms' charges, and gives any maximum of the density on a bond between two like atoms of a non-metal or metalloid to those atoms.", "The values leave out spin–orbit coupling.", "The remaining notes are on the crystal's structure and ground state.", "With spin–orbit coupling a gap in r²SCAN+U is usually too narrow, so it needn't be nearer the real one than the gap without.", "r²SCAN+U can choose the wrong magnetic order, or give one to a crystal that really has none."], "caution": "The crystal's structure or ground state is in some doubt; see the notes after the results.", "structure": {"cell": {"a": 6.887, "c": 13.578}, "sites": [["Mg", "2c", "1/3", "2/3", 0.25], ["In", "2b", 0, 0, 0], ["Pu", "2d", "2/3", "1/3", 0.25], ["Cl", "12i", 0.024, 0.381, 0.1423]], "relaxed_in": "r²SCAN+U (U = 1 eV on Pu)", "starting_structure": "a calculated one from the Alexandria database"}, "values": {"mean_charges_e": {"Mg": 1.74, "In": 0.85, "Pu": 2.07, "Cl": -0.78}, "mean_basin_volumes_Å3": {"Mg": 5.6, "In": 33.2, "Pu": 20.8, "Cl": 34.7}}, "ground_state": {"method": "r²SCAN+U", "program": "our DFT code", "energy_above_hull_meV_per_atom": 38, "magnetic_order": "ferromagnetic", "kind_of_order_is_decided_in_this_method": false}, "notes_on_the_results": {"notes": ["The basins leave out 4% of the cell, where the density is under 0.001 electrons per bohr³.", "The remaining notes are on the crystal's structure and ground state.", "The ground state's moments on plutonium are the spins alone, without the orbital moments that spin–orbit coupling brings. The real moments on plutonium, and their order, may be quite different, or they may vanish.", "The magnetic order is undecided, since the lowest states are too close to rank with confidence.", "An order of the f orbitals strains the crystal by up to 0.2% and shifts atoms by up to 0.02 Å, which is averaged out in the structure that is given."]}, "run_times": {"this_property": ["Our DFT code, r²SCAN+U single point with Bader charges (18 atoms, 75 k-points, spin-polarised): 1.8 min on 16 vCPUs (Intel Xeon)."]}}